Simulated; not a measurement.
{"formula": "Ca2MnAs2", "space_group": "Ibam", "property": "phonon spectrum", "method": {"name": "harmonic phonons by finite displacements in r²SCAN", "program": "The DFT code for the forces and phonopy 4.13 for the interpolation, with our own scripts for the force constants and sums", "known_error": "In our tests of r²SCAN on magnetic insulators, mostly with a U, the highest optical frequency at Γ, without any longitudinal shift, was typically 1% from the measured one and at worst 35% (17 crystals), and the entropy, which lacks the spins' part, up to 22% too low (4)."}, "notes": ["The force constants are from frozen waves at 6 distinct wavevectors, on a superlattice that is at least 12 Å across.", "Its magnetic state has less symmetry than its space group, as has any distortion that comes with it, which can split modes, and where it makes two kinds of one named point, the softer is listed.", "The LO–TO splitting is from Born charges and ε∞ found by perturbation theory with PBEsol+U, on the crystal as relaxed in PBEsol+U, with a U of 3.9 eV on Mn, so the longitudinal modes and the highest frequency are less sure than the rest.", "The optical frequencies at Γ are without the shift of the longitudinal modes.", "The sums over the modes are given whether or not the crystal survives to each temperature, and leave out anharmonicity, thermal expansion and the spins' part.", "An instability between the calculated wavevectors could be missed, as could a weak one to a uniform strain.", "The Debye temperature is that of a Debye spectrum with the same mean frequency, and can lie far from the usual one, which rests on the sound waves.", "The dispersion's lines are in the reciprocal axes of the conventional cell, and run from Γ up to the wave that doubles the primitive cell. A point with * is interpolated, which is least sure for the lowest branches, and can make a real mode imaginary. At ζ = 0 the longitudinal modes have their shift for that direction. The moments make some equivalent directions unlike. Each line is only one of those, and its indices don't say which.", "Wavevectors q are in the reciprocal axes of the conventional cell. After ≡ comes the shortest equivalent one.", "The remaining notes are on the crystal's structure and ground state.", "r²SCAN can choose the wrong magnetic order, or give one to a crystal that really has none."], "caution": "The crystal's structure or ground state is in some doubt; see the notes after the results.", "structure": {"cell": {"a": 6.591, "b": 12.15, "c": 6}, "sites": [["Ca", "8j", 0.1796, 0.3583, 0], ["Mn", "4a", 0, 0, 0.25], ["As", "8j", 0.2259, 0.1148, 0]], "relaxed_in": "r²SCAN", "starting_structure": "a calculated one from the Alexandria database"}, "values": {"has_imaginary_modes": false, "highest_frequency_cm-1": 264, "optical_frequencies_at_gamma_cm-1": [98, 103, 111, 115, 118, 120, 121, 137, 146, 146, 147, 154, 156, 161, 162, 180, 181, 184, 188, 199, 202, 210, 216, 224, 236, 249, 251], "highest_longitudinal_frequency_at_gamma_cm-1": 258, "frequencies_at_zone_boundary_cm-1": {"q = (1/2, 1/2, 0)": [44, 57, 72, 72, 75, 102, 106, 118, 122, 124, 126, 129, 143, 159, 161, 171, 174, 174, 177, 185, 186, 196, 197, 210, 210, 227, 229, 233, 257, 264], "q = (0, 0, 1) ≡ (0, 1, 0)": [48, 54, 66, 99, 101, 103, 105, 112, 113, 130, 131, 141, 146, 155, 157, 159, 164, 166, 171, 177, 182, 191, 192, 210, 212, 222, 229, 245, 251, 254], "q = (1/2, 0, 1/2)": [63, 63, 78, 78, 93, 93, 109, 109, 114, 114, 138, 138, 151, 151, 165, 165, 170, 170, 179, 179, 192, 192, 218, 218, 230, 231, 237, 237, 250, 250], "q = (0, 1/2, 1/2)": [76, 76, 88, 88, 103, 103, 112, 112, 126, 126, 136, 136, 144, 144, 159, 159, 166, 166, 177, 178, 190, 190, 204, 205, 223, 223, 235, 235, 251, 251]}, "dispersion_cm-1": {"(ζ, 0, 0)": {"ζ = 0": [0, 0, 0, 98, 104, 111, 115, 118, 120, 121, 137, 146, 146, 154, 156, 161, 161, 162, 180, 181, 184, 199, 202, 210, 216, 224, 225, 236, 251, 258], "ζ = 1/2*": [44, 60, 67, 70, 81, 96, 109, 110, 121, 126, 128, 129, 153, 158, 160, 170, 174, 177, 178, 182, 185, 194, 196, 210, 211, 227, 233, 236, 257, 260], "ζ = 1": [48, 54, 66, 99, 101, 103, 105, 112, 113, 130, 131, 141, 146, 155, 157, 159, 164, 166, 171, 177, 182, 191, 192, 210, 212, 222, 229, 245, 251, 254]}, "(0, ζ, 0)": {"ζ = 0": [0, 0, 0, 98, 103, 111, 115, 118, 120, 121, 137, 146, 147, 153, 154, 156, 161, 161, 180, 181, 184, 188, 202, 210, 216, 224, 225, 249, 251, 254], "ζ = 1/2*": [34, 36, 65, 77, 106, 107, 113, 116, 116, 125, 133, 146, 146, 151, 158, 158, 162, 165, 174, 184, 186, 188, 192, 210, 214, 223, 227, 250, 251, 252], "ζ = 1": [48, 54, 66, 99, 101, 103, 105, 112, 113, 130, 131, 141, 146, 155, 157, 159, 164, 166, 171, 177, 182, 191, 192, 210, 212, 222, 229, 245, 251, 254]}, "(0, 0, ζ)": {"ζ = 0": [0, 0, 0, 98, 103, 111, 115, 118, 120, 121, 137, 146, 146, 147, 154, 161, 161, 180, 181, 181, 184, 188, 199, 202, 216, 224, 236, 244, 249, 251], "ζ = 1/2*": [69, 74, 95, 96, 96, 99, 115, 116, 119, 128, 135, 137, 140, 146, 157, 165, 166, 171, 175, 182, 183, 187, 208, 209, 222, 223, 234, 239, 244, 254], "ζ = 1": [48, 54, 66, 99, 101, 103, 105, 112, 113, 130, 131, 141, 146, 155, 157, 159, 164, 166, 171, 177, 182, 191, 192, 210, 212, 222, 229, 245, 251, 254]}}, "density_of_states": {"bin_width_cm-1": 20, "percent_of_modes": [0, 1, 3, 6, 9, 10, 10, 10, 17, 10, 7, 10, 8, 0]}, "mean_frequency_cm-1": 158, "mean_frequency_by_element_cm-1": {"Ca": 162, "Mn": 183, "As": 141}, "debye_temperature_of_the_mean_frequency_K": 303, "widest_gap_cm-1": 0, "zero_point_energy_meV_per_atom": 29.3, "vibrational_free_energy_meV_per_atom": {"50 K": 29, "100 K": 25, "200 K": 5, "298 K": -25, "600 K": -162, "1000 K": -404}, "vibrational_entropy_J_per_K_mol_atoms": {"50 K": 3.4, "100 K": 11.6, "200 K": 25.3, "298 K": 34.4, "600 K": 51.4, "1000 K": 64.0}, "isochoric_heat_capacity_J_per_K_mol_atoms": {"50 K": 7.3, "100 K": 16.4, "200 K": 22.2, "298 K": 23.6, "600 K": 24.6, "1000 K": 24.8}, "isochoric_specific_heat_at_298_K_J_per_g_K": 0.415, "mean_on_site_force_constant_N_per_m": {"Ca": 67, "Mn": 122, "As": 102}, "rms_displacement_along_one_axis_at_298_K_Å": {"Ca": 0.108, "Mn": 0.095, "As": 0.099}, "rms_displacement_along_one_axis_at_0_K_Å": {"Ca": 0.054, "Mn": 0.046, "As": 0.044}, "rms_displacement_by_axis_at_298_K_Å": {"Ca": {"a": 0.118, "b": 0.107, "c": 0.1}, "Mn": {"a": 0.092, "b": 0.103, "c": 0.09}, "As": {"a": 0.111, "b": 0.097, "c": 0.088}}}, "ground_state": {"method": "r²SCAN", "program": "dft", "energy_above_hull_meV_per_atom": 0, "magnetic_order": "antiferromagnetic"}, "notes_on_the_results": {"notes": ["The zone's boundary is listed only where a wave doubles the cell. The softest mode there has 39% of its kinetic energy on As, 33% on Mn and 28% on Ca. Mn moves furthest.", "The spectrum has no gap wider than 6 cm⁻¹.", "The forces are those of its calculated antiferromagnetic order at 0 K.", "The remaining notes are on the crystal's structure and ground state.", "Without a U, the gap in r²SCAN of a compound with moments on an open d shell can be several times too narrow."]}, "run_times": {"this_property": ["r²SCAN single point, 82 runs (spin-polarised): from 15 s (20 atoms, 64 k-points) to 1.7 min (40 atoms, 32 k-points) on 16 vCPUs, summing to 66 min.", "PBEsol+U single point (20 atoms, 25 k-points, spin-polarised): 18 s on 4 vCPUs (AMD EPYC).", "PBEsol+U single point (20 atoms, 100 k-points, spin-polarised): 9 s on 16 vCPUs (AMD EPYC).", "PBEsol+U relaxation (20 atoms, 25 k-points, spin-polarised, 6 steps): 13 s on 16 vCPUs (AMD EPYC).", "PBEsol+U single point with band energies, 2 runs (20 atoms, 100 k-points, spin-polarised): 22 s (bands at 19 k-points) and 39 s (bands at 65 k-points) on 16 vCPUs (AMD EPYC).", "PBEsol+U DFPT permittivity and Born charges with their ground state (20 atoms, 64 k-points, further k-points of its own for the field's response, spin-polarised): 2.5 min on 16 vCPUs (AMD EPYC).", "phonopy, phonon spectrum and thermal properties from given force constants (10 atoms): 3 s on 4 vCPUs (Intel Xeon).", "phonopy, phonon density of states from given force constants (10 atoms): 3 s on 4 vCPUs (Intel Xeon).", "phonopy, phonon dispersion from given force constants (10 atoms): 1 s on 4 vCPUs (Intel Xeon).", "Together these used 19 vCPU-hours."]}}